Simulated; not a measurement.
{"formula": "NaCdVO4", "space_group": "Cmcm", "property": "elastic stiffness", "method": {"name": "r²SCAN, from the stresses under strains of about 1% with the atoms relaxed, at 0 K", "program": "dft", "known_error": "In our tests of r²SCAN on semiconductors and insulators without moments, the bulk modulus was typically 6% from the measured one (167 crystals), and the shear modulus 4%, mostly too high (57)."}, "notes": ["The constants are the independent ones, in Voigt's notation, with x along a and y in the plane of a and b.", "The first three moduli are a polycrystal's, as Hill's means of Reuss's and Voigt's bounds, and they give the sound speeds and the Debye temperature. The hydrostatic bulk modulus is a single crystal's, in the limit of zero pressure. The minimum conductivity is Cahill's estimate of what vibrations alone would carry in the same solid fully disordered, at high temperature, and isn't the crystal's.", "An elastically stable crystal can still have unstable vibrations.", "The remaining notes are on the crystal's structure and ground state.", "In a chromate or an alkali metal's vanadate, the gap in r²SCAN can be too wide, as four were by 15 to 23% in our tests."], "caution": "The crystal's structure or ground state is in some doubt; see the notes after the results.", "structure": {"cell": {"a": 5.828, "b": 9.129, "c": 7.034}, "sites": [["Na", "4c", 0, 0.3174, 0.25], ["Cd", "4a", 0, 0, 0], ["V", "4c", 0, 0.6498, 0.25], ["O", "8f", 0, 0.2423, 0.5562], ["O", "8g", 0.242, 0.5373, 0.25]], "relaxed_in": "r²SCAN", "starting_structure": "a calculated one from the Materials Project"}, "values": {"bulk_modulus_GPa": 91.0, "shear_modulus_GPa": 35.8, "young_modulus_GPa": 95.0, "poisson_ratio": 0.33, "elastically_stable": true, "elastic_constants_GPa": {"C11": 151, "C12": 47.9, "C13": 57.1, "C22": 149, "C23": 76.7, "C33": 159, "C44": 35.7, "C55": 30.7, "C66": 25.8}, "density_g_per_cm3": 4.44, "hydrostatic_bulk_modulus_GPa": 90.7, "bulk_modulus_bounds_GPa": [90.7, 91.4], "shear_modulus_bounds_GPa": [34.7, 36.9], "universal_anisotropy_index": 0.33, "bulk_over_shear_modulus": 2.54, "young_moduli_along_x_y_z_GPa": [127, 109, 112], "linear_compressibilities_along_x_y_z_per_TPa": [4.31, 3.82, 2.9], "longitudinal_sound_speed_km_per_s": 5.59, "transverse_sound_speed_km_per_s": 2.84, "mean_sound_speed_km_per_s": 3.18, "debye_temperature_K": 399, "minimum_lattice_thermal_conductivity_W_per_m_K": 1.1}, "ground_state": {"method": "r²SCAN", "program": "dft", "energy_above_hull_meV_per_atom": 0, "magnetic_order": "none"}, "notes_on_the_results": {"notes": ["The remaining notes are on the crystal's structure and ground state.", "Learned potentials relaxed some other structures of this formula and put them higher, and DFT didn't calculate them, so one may still be lower."]}, "run_times": {"this_property": ["r²SCAN relaxation in a fixed cell for the elastic constants, 4 runs (14 atoms, 100 k-points): from 17 s (4 steps) to 36 s (6 steps) on 4 vCPUs, summing to 1.8 min.", "r²SCAN relaxation in a fixed cell for the elastic constants (14 atoms, 100 k-points, 4 steps): 7 s on 16 vCPUs (Intel Xeon).", "r²SCAN relaxation in a fixed cell for the elastic constants, 2 runs (14 atoms, 100 k-points): 3 s (1 step) and 4 s (6 steps) on one H100 GPU.", "Together these used 8.9 vCPU-minutes and 7 s of an H100."]}}